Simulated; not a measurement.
{"formula": "NbFeSb", "space_group": "F-43m", "property": "relaxed structure and ground state", "method": {"name": "MS2", "program": "VASP 6.6.1", "in_general": "The crystal is relaxed with density functional theory in VASP, a plane-wave PAW code, using MS2, a meta-GGA functional, with spin. DFT starts from a learned potential's guess (PET-MAD or PET-OMat) where that lies near the starting structure, and from the starting structure too where the guess goes far. A few collinear magnetic orders are tried wherever a moment survives, and the relaxation keeps the starting symmetry unless such an order lowers it. All this is at 0 K, for perfectly ordered crystals, without zero-point energy, spin–orbit coupling, a Hubbard U or long-range dispersion forces. VASP gives the energies, forces and stresses, and our own optimiser moves the atoms and the cell, with the stress corrected for the finite cutoff. In our tests, runs on one structure settled in states up to 0.17 eV per atom apart, and volumes were up to 8% too small."}, "structure": {"cell": {"a": 5.893}, "sites": [["Nb", "4a", 0, 0, 0], ["Fe", "4c", 0.25, 0.25, 0.25], ["Sb", "4b", 0.5, 0.5, 0.5]], "relaxed_in": "MS2", "starting_structure": "a calculated one from the Materials Project", "before_relaxation": {"space_group": "F-43m", "cell": {"a": 5.941}, "sites": [["Nb", "4a", 0, 0, 0], ["Fe", "4c", 0.25, 0.25, 0.25], ["Sb", "4b", 0.5, 0.5, 0.5]]}}, "values": {"volume_Å3_per_atom": 17.05, "density_g_per_cm3": 8.78, "formation_energy_eV_per_atom": -0.333, "band_gap_eV": 0.71, "least_direct_gap_eV": 1.4, "magnetic_order": "none"}, "notes_on_the_results": {"notes": ["Relaxed NbFeSb: space group F-43m, 3 atoms in the primitive cell, 17.05 Å³ per atom, 8.78 g/cm³", "Neighbours: Nb has 4 Fe at 2.55 Å and 6 Sb at 2.95 Å. Fe has 4 Sb at 2.55 Å and 4 Nb at 2.55 Å. Sb has 4 Fe at 2.55 Å and 6 Nb at 2.95 Å.", "Formation energy: −0.333 eV per atom, from bcc Nb (space group Im-3m), ferromagnetic bcc Fe (space group Im-3m) and rhombohedral Sb (space group R-3m).", "Magnetism: no moments survive from a start with parallel spins.", "Band gap (MS2): 0.71 eV, indirect, from L to X. The least direct gap is 1.40 eV, at X."]}, "run_times": {"this_calculation": ["VASP, MS2 single point, 2 runs (3 atoms): 77 s (7×7×7 k-mesh) and 94 s (5×5×5 k-mesh, spin-polarised, light settings) on 4 vCPUs (AMD EPYC).", "The learned potential PET-OMat, finite-difference Hessian to precondition DFT's relaxation (3 atoms): 8 s on 4 vCPUs (AMD EPYC).", "VASP, MS2 relaxation (3 atoms, 5×5×5 k-mesh, 2 steps): 3.1 min on 4 vCPUs (AMD EPYC).", "VASP, MS2 single point with band energies (3 atoms, 7×7×7 k-mesh, bands at 118 k-points): 6.5 min on 4 vCPUs (AMD EPYC).", "Together these used 50 vCPU-minutes."]}}